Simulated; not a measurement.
{"formula": "Cs2AgF4", "space_group": "Cmce", "property": "relaxed structure and ground state", "method": {"name": "r²SCAN-L", "program": "VASP 6.6.1", "in_general": "The crystal is relaxed with density functional theory in VASP, a plane-wave PAW code, using r²SCAN-L, a meta-GGA functional that takes the density's Laplacian in place of the orbitals' kinetic energy, with spin. DFT starts from a learned potential's guess (PET-MAD or PET-OMat) where that lies near the starting structure, and from the starting structure too where the guess goes far. A few collinear magnetic orders are tried wherever a moment survives, and the relaxation keeps the starting symmetry unless such an order lowers it. All this is at 0 K, for perfectly ordered crystals, without zero-point energy, spin–orbit coupling, a Hubbard U or long-range dispersion forces. VASP gives the energies, forces and stresses, and our own optimiser moves the atoms and the cell, with the stress corrected for the finite cutoff. With moments it converges badly in VASP at these settings. In our tests on 16 small magnets a tenth of its runs failed, and only four crystals had a result after four or more hours on 16 CPUs. Four elements that it doesn't take here converged in it to energies that seem too low by over 0.1 eV per atom, and a compound could do the same.", "caveats": ["In our tests this functional took one or more elements, which it isn't run on, to energies that seem too low by over 0.1 eV per atom. A compound could do the same.", "An early structure has it in I4/mmm. This is the accepted orthorhombic one, with long and short Ag–F bonds in each layer."]}, "caution": "Some of these results are doubtful; see the notes after them.", "values": {"volume_Å3_per_atom": 21.36, "density_g_per_cm3": 4.99, "formation_energy_eV_per_atom": -2.237, "band_gap_eV": 0.47, "least_direct_gap_eV": 1.06, "magnetic_order": "ferromagnetic", "net_spin_moment_μB_per_formula_unit": 1.0, "largest_atomic_spin_moment_μB": 0.54}, "structure": {"cell": {"a": 14.328, "b": 6.462, "c": 6.461}, "sites": [["Cs", "8d", 0.3572, 0, 0], ["Ag", "4a", 0, 0, 0], ["F", "8d", 0.1502, 0, 0], ["F", "8f", 0, 0.2322, 0.2317]], "relaxed_in": "r²SCAN-L", "starting_structure": "a calculated one from the Materials Project", "before_relaxation": {"space_group": "Cmce", "cell": {"a": 14.291, "b": 6.435, "c": 6.434}, "sites": [["Cs", "8d", 0.3566, 0, 0], ["Ag", "4a", 0, 0, 0], ["F", "8d", 0.1494, 0, 0], ["F", "8f", 0, 0.2325, 0.2307]]}}, "notes_on_the_results": {"notes": ["Relaxed Cs₂AgF₄: space group Cmce, 14 atoms in the primitive cell, 21.36 Å³ per atom, 4.99 g/cm³", "Neighbours: Cs has 9 F (1 at 2.97, 4 at 3.07 and 4 at 3.23 Å). Ag has 6 F (2 at 2.12, 2 at 2.15 and 2 at 2.45 Å) [AgF₆ octahedron, uneven bonds]. F1 has 1 Ag at 2.15 Å and 5 Cs (1 at 2.97 and 4 at 3.23 Å). F2 has 2 Ag at 2.12 and 2.45 Å (180° apart) and 4 Cs at 3.07 Å. The shortest Cs–Ag distance is 3.82 Å.", "DFT ends in this structure both from the starting structure and from a learned potential's guess.", "Formation energy: −2.237 eV per atom, from bcc Cs (space group Im-3m), fcc Ag (space group Fm-3m) and F₂ molecules.", "Magnetism: undecided, since the lowest states are too close to rank with confidence. One has opposed spins and no net moment, and the results here are for another, which is ferromagnetic, with a net moment of 1.00 μB per formula unit (μ₀M = 0.078 T). The pairs that F bridges at over 140° are Ag–F–Ag at 4.57 Å (180°). The moments within atomic spheres, whose radii are about 0.4 of each atom's shortest bond and so grow with it, are Ag 0.54, F1 0.11, F2 0.11 μB.", "This is the lowest state found from eight collinear starts. On the structure relaxed from parallel spins, rougher runs with fewer k-points give the states these energies in meV per Ag, by the share of Ag–Ag pairs that are opposed: none at 4.57 Å, none at 6.46 Å and all at 7.86 Å, −17.3; half at 4.57 Å, half at 6.46 Å and half at 7.86 Å, −16.5; parallel, 0; half at 4.57 Å, all at 6.46 Å and half at 7.86 Å, +5.8; all at 4.57 Å, none at 6.46 Å and none at 7.86 Å, +6.5. With the full k-points, and relaxed only where that promised a gain, the best other state lies 0.4 meV per Ag higher. The list leaves out further states, from +13.8 up.", "The rougher runs and the final ones disagree by far more than their k-points explain, so they probably reached different fillings of the orbitals. So the differences from parallel spins in the list aren't couplings of the spins and aren't counted as such, and the order is in doubt.", "Band gap (r²SCAN-L): 0.47 eV, from the top of the valence bands at Γ in the majority spin to the bottom of the conduction bands at the zone-boundary point k = (1, 0, 0.5) in the other. The least direct gap within one spin is 1.06 eV, at a point near k = (0, 0.2, 0.24). Here k is in the reciprocal axes of the conventional cell."], "on_the_method": {"caveats": ["The rougher runs and the final ones disagree by far more than their k-points explain, so they probably reached different fillings of the orbitals. So the differences from parallel spins in the list aren't couplings of the spins and aren't counted as such, and the order is in doubt."]}}, "run_times": {"this_calculation": ["VASP, r²SCAN-L single point, 6 runs (14 atoms, light settings): from 2.9 min (36 k-points) to 7.9 min (36 k-points, spin-polarised) on 4 vCPUs, summing to 34 min.", "VASP, r²SCAN-L single point, 14 runs (spin-polarised): from 3.1 min (14 atoms, 36 k-points, light settings) to 1.7 h (28 atoms, 45 k-points) on 16 vCPUs, summing to 6.2 h.", "The learned potential PET-OMat, finite-difference Hessian to precondition DFT's relaxation, 3 runs: from 8 s to 12 s (both of those: 14 atoms) on 4 vCPUs, summing to 29 s.", "VASP, r²SCAN-L relaxation, 2 runs (14 atoms, spin-polarised): 10 min (16 k-points, 3 steps) and 20 min (36 k-points, 5 steps) on 16 vCPUs.", "VASP, r²SCAN-L relaxation, 2 runs (28 atoms, 24 k-points, spin-polarised, 3 steps): 25 to 29 min each on 32 vCPUs (AMD EPYC).", "VASP, r²SCAN-L single point with band energies (14 atoms, 96 k-points, bands at 176 k-points, spin-polarised): 15 min on 16 vCPUs (Intel Xeon).", "Together these used 142 vCPU-hours."]}}